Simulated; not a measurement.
{"material": "amorphous SiO₂/largely crystalline HfO₂ with an oxide layer of 75% Be and 25% Tb", "family": "dipole layers between amorphous silica and largely crystalline hafnia", "design": {"dopant": "Be", "codopant": "Tb", "share": 25}, "added_cations_1e14_per_cm2": {"Be": 5.44, "Tb": 1.81}, "method": "Learned potentials made this structure. NEP89 quenched the two films, and PET-MAD relaxed them, and then, with every mass set to 25 u, melted the middle of the stack at 5000 K, held it at 3200 K for 4.5 ps, cooled it to 1400 K in 9 ps and then to 100 K, and relaxed it. r²SCAN in our DFT code at 500 eV (PAW, Γ point, dipole correction) then relaxed it for up to 12 steps, towards 0.12 eV/Å. Atoms tagged 0 stayed where the potentials put them, and those tagged 2 moved as one body. The undoped stacks' and crystalline oxides' values were calculated beforehand in our DFT code, with the same PAW files. A threshold shift is the vacuum step of a blank, which is the same stack with a layer of HfO₂, less this stack's. The learned potential is poor for open 4f shells, so it melted Y in place of Tb, and only the DFT relaxation tells the two apart. There Tb is trivalent, with its 4f electrons held in the core, so their levels are left out of the gap.", "check_against_measurements": "This method missed its check: for six elements, differences between mean shifts were 0.32 V off, where 0.25 was allowed and predicting no change gives 0.44. That supports a large change's direction, and not its size. The other quantities are unchecked. No measured shift was compared for Be. No measured shift was compared for Tb.", "limits": "There is no silicon channel, gate metal or fixed charge, and the layer was put at the interface by hand. The potentials have no explicit long-range electrostatics. PET-MAD's energies favour large dipoles more than r²SCAN's do, so it probably exaggerates differences between layers. The slab's free faces can set its gap. The melt's height is fixed by an assumed volume for each oxide, which the added thickness mostly repeats.", "note": "This is one small glass. Its step scatters from glass to glass by 0.6 to 1.2 V, depending on the layer, so only the mean of many is a prediction. A state's shares are as our DFT code divides it among the atoms, and another division would give other shares.", "caution": "Some of these results are doubtful; see the notes after them.", "zero_of_the_shifts": "The blank only adds HfO₂ to HfO₂, which should shift nothing, yet its vacuum step lies 0.26 ± 0.05 V from that of the stack with no layer, for an unknown cause. So the zero of these shifts is unsure by about that much, and those from the blank were mostly more negative than the measured ones. This layer's mean shift is negative from the blank and positive from the stack with no layer, so the calculation doesn't show which way it moves a threshold.", "threshold_shift_of_all_cells_V": {"mean": -0.131, "standard_error": 0.073, "cells": 128, "mean_from_the_stack_with_no_layer": 0.133}, "r2SCAN": {"vacuum_step_hafnia_less_silica_eV": -2.194, "slab_gap_eV": 3.784, "highest_filled_state_shares": {"O": 0.93, "Si": 0.04, "Hf": 0.0, "Tb": 0.0, "Be": 0.02}, "lowest_empty_state_shares": {"O": 0.39, "Si": 0.0, "Hf": 0.6, "Tb": 0.0, "Be": 0.0}, "threshold_shift_V": 0.191, "largest_force_left_eV_per_angstrom": 0.066, "dopants": {"Be": {"effective_coordination_number": 3.31, "oxygen_bond_angstrom": 1.595, "share_of_its_oxygens_on_Si": 0.47, "share_of_its_oxygens_on_Hf": 0.58}, "Tb": {"effective_coordination_number": 5.67, "oxygen_bond_angstrom": 2.291, "share_of_its_oxygens_on_Si": 0.77, "share_of_its_oxygens_on_Hf": 0.31}}, "Si_O_Si_bridges": 39, "oxygens_on_one_Si": 18, "O_O_bonds": 0}, "structure_from_the_learned_potentials": {"cell_angstrom": [10.5, 10.5, 29.0], "elements": "O O Si O Si Si Si O O O O Si O O O O O O O Si O Si O Si O Si Si O O Si O Si O O O O O Si O O Si O Si Si O O Si O O O O Si Si O O O Si O Si O O O O O O O O Si O Si Si O Hf O O Hf O Hf O O Hf O Hf O O O O O Hf Hf O O Hf O O O O Hf O O Hf O O O O O O O Hf Hf O O O O Hf O Hf O Hf Hf O O Hf Hf Hf O O Hf O O Hf O Hf O O O O Hf O Hf O O O O Tb O O Be O O Be O O O Tb Be O Be O Be Be", "tags": "01110001101101101001010101101101101111000100010111111011000110001001110122111111122221211221121121211211112212212122222112221121222221112211212111111111111111111", "positions_angstrom": [[1.367, 3.552, 9.358], [1.342, 5.514, 11.12], [7.937, 6.095, 10.784], [2.871, 3.641, 17.913], [2.68, 0.043, 7.563], [1.785, 3.06, 7.861], [7.221, 2.867, 6.246], [2.906, 9.718, 13.605], [7.676, 7.699, 10.927], [1.906, 1.447, 7.794], [6.64, 10.081, 11.765], [9.133, 9.471, 14.76], [5.672, 4.278, 8.95], [0.197, 3.614, 14.678], [6.607, 1.038, 13.827], [3.459, 10.0, 8.909], [4.187, 2.553, 13.368], [0.466, 3.497, 6.936], [2.461, 7.602, 8.888], [4.246, 3.863, 14.297], [6.526, 1.433, 5.845], [0.243, 6.253, 12.074], [8.234, 2.994, 7.599], [7.676, 9.304, 10.826], [9.153, 5.465, 6.869], [6.47, 3.825, 10.318], [1.248, 4.927, 14.701], [6.089, 9.77, 7.079], [9.14, 9.962, 11.267], [2.964, 9.967, 11.983], [8.081, 5.749, 9.187], [0.176, 9.33, 11.221], [7.865, 3.062, 10.363], [5.876, 3.805, 6.459], [3.187, 3.485, 11.115], [0.25, 7.846, 11.842], [6.644, 5.219, 11.186], [1.645, 3.925, 10.901], [10.291, 7.312, 8.182], [7.688, 7.738, 7.657], [4.943, 3.433, 7.77], [1.375, 5.471, 16.202], [8.811, 6.591, 7.989], [9.366, 3.856, 6.716], [3.839, 0.305, 6.415], [3.586, 8.713, 11.076], [5.399, 0.698, 6.811], [5.604, 2.689, 11.193], [7.81, 7.499, 17.78], [8.746, 5.648, 16.447], [0.603, 5.957, 13.628], [4.587, 5.644, 18.862], [8.283, 7.176, 16.249], [5.242, 8.067, 8.869], [9.245, 5.742, 11.674], [3.089, 0.891, 18.217], [3.756, 8.474, 9.44], [8.5, 3.417, 5.327], [6.584, 8.789, 8.246], [3.754, 0.813, 11.534], [4.724, 5.302, 17.29], [1.533, 9.385, 7.266], [3.312, 3.668, 7.559], [7.314, 9.8, 9.295], [9.346, 1.918, 13.248], [0.505, 9.265, 9.659], [5.182, 1.82, 8.002], [0.339, 2.422, 13.399], [7.818, 9.038, 13.843], [4.124, 2.355, 11.791], [1.046, 8.33, 8.445], [0.742, 3.192, 12.016], [8.477, 9.699, 22.139], [4.979, 0.635, 23.666], [3.936, 8.895, 17.487], [1.081, 0.528, 17.53], [1.594, 9.054, 19.814], [3.881, 9.557, 15.453], [8.483, 7.018, 20.03], [4.971, 9.504, 19.945], [10.098, 2.778, 19.581], [10.224, 5.567, 21.857], [1.472, 4.448, 22.143], [3.227, 0.311, 21.854], [3.225, 5.558, 21.848], [1.139, 1.516, 19.506], [10.227, 0.316, 21.846], [6.968, 9.993, 18.294], [1.419, 5.18, 18.147], [6.726, 7.034, 23.239], [1.474, 0.633, 23.667], [1.945, 10.176, 15.903], [5.1, 0.399, 18.204], [1.472, 3.075, 23.617], [5.317, 7.01, 19.342], [0.156, 6.729, 18.564], [4.971, 3.077, 23.621], [8.681, 5.6, 18.575], [3.224, 3.033, 21.661], [4.626, 3.268, 15.786], [6.734, 2.961, 19.381], [8.474, 5.887, 23.673], [4.966, 1.821, 19.728], [10.146, 4.188, 18.158], [3.026, 6.298, 18.994], [4.874, 4.402, 19.887], [10.225, 8.29, 21.66], [6.725, 8.288, 21.656], [6.915, 8.315, 19.492], [10.226, 7.037, 23.245], [4.976, 5.885, 23.662], [6.321, 1.988, 17.638], [10.227, 3.04, 21.659], [8.49, 4.139, 20.096], [3.227, 7.032, 23.236], [3.226, 8.284, 21.652], [10.227, 1.783, 23.241], [6.727, 0.316, 21.849], [6.727, 1.781, 23.244], [2.987, 2.487, 19.568], [2.74, 4.509, 14.241], [8.477, 0.634, 23.667], [1.476, 9.698, 22.138], [3.226, 1.782, 23.245], [10.16, 8.382, 19.547], [1.456, 1.463, 13.945], [8.475, 8.329, 23.612], [3.425, 8.309, 19.356], [4.975, 8.326, 23.61], [8.478, 3.075, 23.615], [4.975, 4.444, 22.142], [6.727, 5.563, 21.851], [8.476, 4.45, 22.144], [6.997, 4.56, 18.171], [8.505, 9.57, 20.096], [9.992, 9.942, 18.224], [1.478, 8.327, 23.611], [4.977, 9.698, 22.138], [8.44, 1.65, 19.267], [7.04, 1.341, 15.72], [1.478, 5.886, 23.668], [1.468, 4.085, 20.016], [6.721, 3.036, 21.664], [5.1, 0.406, 16.118], [6.628, 4.758, 15.878], [8.139, 3.014, 15.72], [8.524, 0.102, 15.779], [1.367, 10.462, 14.316], [1.384, 10.264, 11.702], [10.477, 9.788, 14.015], [6.644, 8.157, 14.396], [6.937, 7.025, 15.35], [0.039, 1.987, 16.868], [9.402, 8.154, 15.708], [7.746, 1.631, 11.947], [6.466, 10.018, 13.36], [5.398, 8.986, 14.186], [8.448, 0.084, 18.795], [5.456, 4.866, 14.048], [9.716, 2.897, 15.885], [4.003, 3.974, 16.944]]}, "structure_after_r2SCAN": {"cell_angstrom": [10.5, 10.5, 29.0], "elements": "O O Si O Si Si Si O O O O Si O O O O O O O Si O Si O Si O Si Si O O Si O Si O O O O O Si O O Si O Si Si O O Si O O O O Si Si O O O Si O Si O O O O O O O O Si O Si Si O Hf O O Hf O Hf O O Hf O Hf O O O O O Hf Hf O O Hf O O O O Hf O O Hf O O O O O O O Hf Hf O O O O Hf O Hf O Hf Hf O O Hf Hf Hf O O Hf O O Hf O Hf O O O O Hf O Hf O O O O Tb O O Be O O Be O O O Tb Be O Be O Be Be", "tags": "01110001101101101001010101101101101111000100010111111011000110001001110122111111122221211221121121211211112212212122222112221121222221112211212111111111111111111", "positions_angstrom": [[1.367, 3.552, 9.358], [1.358, 5.532, 11.107], [7.944, 6.103, 10.782], [2.977, 3.768, 17.906], [2.68, 0.043, 7.563], [1.785, 3.06, 7.861], [7.221, 2.867, 6.246], [2.977, 9.757, 13.602], [7.698, 7.71, 10.928], [1.906, 1.447, 7.794], [6.668, 10.094, 11.772], [9.232, 9.525, 14.752], [5.672, 4.278, 8.95], [0.294, 3.658, 14.677], [6.702, 1.096, 13.817], [3.459, 10.0, 8.909], [4.235, 2.586, 13.36], [0.466, 3.497, 6.936], [2.461, 7.602, 8.888], [4.303, 3.912, 14.264], [6.526, 1.433, 5.845], [0.258, 6.271, 12.057], [8.234, 2.994, 7.599], [7.69, 9.313, 10.823], [9.153, 5.465, 6.869], [6.48, 3.848, 10.318], [1.322, 4.983, 14.672], [6.089, 9.77, 7.079], [9.16, 9.982, 11.26], [2.999, 9.986, 11.977], [8.081, 5.749, 9.187], [0.198, 9.347, 11.219], [7.896, 3.12, 10.362], [5.876, 3.805, 6.459], [3.215, 3.504, 11.105], [0.255, 7.863, 11.838], [6.638, 5.247, 11.184], [1.674, 3.946, 10.889], [10.291, 7.312, 8.182], [7.688, 7.738, 7.657], [4.943, 3.433, 7.77], [1.482, 5.553, 16.166], [8.811, 6.591, 7.989], [9.366, 3.856, 6.716], [3.839, 0.305, 6.415], [3.602, 8.723, 11.075], [5.399, 0.698, 6.811], [5.634, 2.697, 11.178], [7.845, 7.578, 17.739], [8.846, 5.722, 16.445], [0.632, 5.994, 13.612], [4.705, 5.767, 18.842], [8.354, 7.237, 16.223], [5.242, 8.067, 8.869], [9.256, 5.753, 11.674], [3.217, 1.03, 18.208], [3.756, 8.474, 9.44], [8.5, 3.417, 5.327], [6.584, 8.789, 8.246], [3.779, 0.836, 11.523], [4.835, 5.417, 17.268], [1.533, 9.385, 7.266], [3.312, 3.668, 7.559], [7.314, 9.8, 9.295], [9.406, 1.955, 13.284], [0.505, 9.265, 9.659], [5.182, 1.82, 8.002], [0.405, 2.456, 13.404], [7.918, 9.102, 13.833], [4.157, 2.375, 11.782], [1.046, 8.33, 8.445], [0.775, 3.215, 12.009], [8.609, 9.823, 22.124], [5.111, 0.758, 23.652], [4.039, 9.001, 17.488], [1.21, 0.648, 17.533], [1.722, 9.177, 19.808], [3.984, 9.639, 15.455], [8.609, 7.158, 19.988], [5.096, 9.625, 19.931], [10.223, 2.898, 19.567], [10.356, 5.691, 21.843], [1.604, 4.572, 22.128], [3.359, 0.435, 21.84], [3.357, 5.682, 21.834], [1.269, 1.645, 19.509], [10.359, 0.44, 21.832], [7.096, 10.119, 18.274], [1.522, 5.304, 18.12], [6.859, 7.158, 23.225], [1.607, 0.757, 23.653], [2.056, 10.282, 15.91], [5.215, 0.528, 18.197], [1.604, 3.199, 23.603], [5.43, 7.126, 19.349], [0.276, 6.854, 18.54], [5.104, 3.2, 23.607], [8.792, 5.711, 18.558], [3.356, 3.156, 21.646], [4.66, 3.354, 15.771], [6.86, 3.068, 19.357], [8.606, 6.011, 23.659], [5.094, 1.948, 19.718], [10.27, 4.301, 18.139], [3.144, 6.418, 18.962], [4.973, 4.526, 19.872], [10.357, 8.414, 21.646], [6.858, 8.412, 21.642], [7.032, 8.44, 19.46], [10.358, 7.161, 23.231], [5.108, 6.009, 23.648], [6.432, 2.11, 17.614], [10.359, 3.164, 21.645], [8.628, 4.262, 20.084], [3.359, 7.156, 23.221], [3.358, 8.408, 21.638], [10.359, 1.907, 23.226], [6.86, 0.439, 21.835], [6.859, 1.905, 23.23], [3.115, 2.625, 19.558], [2.805, 4.579, 14.176], [8.609, 0.757, 23.652], [1.608, 9.822, 22.124], [3.358, 1.905, 23.231], [10.289, 8.505, 19.529], [1.537, 1.507, 13.93], [8.607, 8.452, 23.598], [3.551, 8.42, 19.352], [5.107, 8.45, 23.596], [8.61, 3.199, 23.6], [5.107, 4.567, 22.128], [6.859, 5.687, 21.836], [8.608, 4.574, 22.13], [7.099, 4.675, 18.181], [8.626, 9.694, 20.081], [10.119, 10.064, 18.219], [1.61, 8.451, 23.597], [5.109, 9.821, 22.124], [8.566, 1.767, 19.256], [7.159, 1.395, 15.7], [1.61, 6.01, 23.654], [1.586, 4.219, 20.002], [6.853, 3.16, 21.649], [5.204, 0.495, 16.109], [6.713, 4.808, 15.847], [8.239, 3.078, 15.716], [8.635, 0.162, 15.77], [1.466, 10.512, 14.318], [1.416, 10.272, 11.696], [10.585, 9.827, 14.021], [6.742, 8.209, 14.36], [7.036, 7.056, 15.29], [0.148, 2.088, 16.879], [9.485, 8.212, 15.707], [7.847, 1.634, 11.906], [6.54, 10.078, 13.364], [5.5, 9.055, 14.199], [8.577, 0.203, 18.791], [5.522, 4.902, 14.008], [9.814, 2.977, 15.884], [4.081, 4.104, 16.918]]}, "notes_on_the_results": {"known_limit": "Where our DFT code holds a lanthanide's 4f shell in the core, it uses pslibrary's PAW files with an added f projector. That projector was set by agreement with VASP, so a repeat in VASP isn't wholly independent. "}, "run_times": ["melt and quench of 2 cells with the learned potential PET-MAD, 64 runs (161 atoms): 2,638 to 6,477 s each on 4 vCPUs (AMD EPYC, Intel Xeon).", "r²SCAN relaxation in our DFT code, 128 runs (161 atoms): 132 to 972 s each on 16 vCPUs (AMD EPYC, Intel Xeon).", "HSE06 single point in our DFT code, 4 runs (161 atoms): 801 to 875 s each on 16 vCPUs (AMD EPYC, Intel Xeon)."]}